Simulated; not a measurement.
{"formula": "TiNi4Ga", "space_group": "C2/m", "property": "relaxed structure and formation energy", "method": {"name": "r²SCAN", "program": "dft", "known_error": "On alloys and other crystals with few anions or none in our tests, it missed measured formation enthalpies by 0.05 eV per atom and volumes by 1.5% on average. Its competing phases and elements may have used any of our builds. Put on one zero, their energies agreed within 0.13 meV per atom in nine of ten, but about one magnetic run in fifty ended in another state."}, "notes": ["A learned potential took the relaxation's first steps, and DFT finished it. No distortion of lower symmetry was looked for, except any that an order of spins or orbitals brings, so the crystal may be unstable against one.", "The hull is built from a list of measured and predicted phases of these elements, in the same method. Most of those were relaxed by a learned potential and then loosely by DFT, which in a few left the potential's cell as it was.", "In our tests the cohesive energies of 22 transition metals missed by 0.4 eV per atom on average, and a compound carries its elements' errors in proportion.", "The states at the Fermi level are averaged over about 0.1 eV.", "A label such as Ni1 counts that element's sites, in the structure's order.", "The formation energy is relative to ω-Ti (lower in r²SCAN than its usual form), ferromagnetic fcc Ni and α-Ga.", "Our list of phases has no other structure of this formula, so none was compared."], "values": {"formation_energy_eV_per_atom": -0.357, "energy_above_hull_meV_per_atom": 90, "cohesive_energy_eV_per_atom": 4.71, "band_gap_eV": 0.0, "states_at_fermi_level_per_eV_per_atom": 0.54, "unenhanced_sommerfeld_coefficient_mJ_per_K2_per_mol_of_atoms": 1.27, "density_g_per_cm3": 8.34, "volume_Å3_per_atom": 11.7, "magnetic_order": "none", "dimensions_of_bonding": 3, "is_polar": false, "nearest_neighbours_Å": {"Ni–Ga": 2.5, "Ni–Ni": 2.5, "Ti–Ni": 2.5}, "neighbours": {"Ti": "10 Ni (4 at 2.50, 4 at 2.52 and 2 at 2.61 Å) and 2 Ga at 2.65 Å [cuboctahedron]", "Ni1": "7 Ni at 2.50 to 2.66 Å, 2 Ga at 2.50 Å and 3 Ti (2 at 2.52 and 1 at 2.61 Å) [cuboctahedron]", "Ni2": "2 Ti at 2.50 Å, 3 Ga (2 at 2.51 and 1 at 2.63 Å) and 7 Ni at 2.51 to 2.66 Å [cuboctahedron]", "Ga": "10 Ni (4 at 2.50, 4 at 2.51 and 2 at 2.63 Å) and 2 Ti at 2.65 Å [cuboctahedron]"}, "shortest_distances_of_other_pairs_Å": {"Ti–Ti": 3.38, "Ga–Ga": 3.38}, "lowest_mixture_of_other_formulas": [{"formula": "TiNi3", "space_group": "P6_3/mmc", "share_of_atoms": 0.545, "formation_energy_eV_per_atom": -0.465, "structure_is_from": "the Materials Project"}, {"formula": "Ni13Ga9", "space_group": "C2/m", "share_of_atoms": 0.333, "formation_energy_eV_per_atom": -0.376, "structure_is_from": "the Materials Project"}, {"formula": "Ni2TiGa", "space_group": "Fm-3m", "share_of_atoms": 0.121, "formation_energy_eV_per_atom": -0.555, "structure_is_from": "the Materials Project"}], "energy_above_that_mixture_meV_per_atom": 90}, "structure": {"cell": {"a": 8.303, "b": 3.381, "c": 5.307, "beta": 109.55}, "sites": [["Ti", "2a", 0, 0, 0], ["Ni", "4i", 0.3333, 0, 0.1663], ["Ni", "4i", 0.3355, 0, 0.6661], ["Ga", "2c", 0, 0, 0.5]], "relaxed_in": "r²SCAN", "before_relaxation": {"source": "a calculated one from the Alexandria database", "space_group": "C2/m", "cell": {"a": 8.373, "b": 3.437, "c": 5.357, "beta": 109.63}, "sites": [["Ti", "2a", 0, 0, 0], ["Ni", "4i", 0.3333, 0, 0.1658], ["Ni", "4i", 0.3358, 0, 0.6671], ["Ga", "2c", 0, 0, 0.5]]}}, "notes_on_the_results": {"notes": ["No lower state came from starting with parallel spins."]}, "run_times": {"relaxation_and_ground_state": ["The learned potential PET-OMat, first guess at the structure, which DFT may not use (6 atoms): 8 s on 4 vCPUs (AMD EPYC).", "r²SCAN single point, 5 runs (6 atoms): from 11 s (525 k-points, light settings) to 27 s (525 k-points, spin-polarised, light settings) on 4 vCPUs (Intel Xeon), summing to 1.7 min.", "r²SCAN relaxation, 2 runs (6 atoms, 5 steps): 11 s (525 k-points) and 19 s (1,280 k-points) on 16 vCPUs (Intel Xeon).", "r²SCAN single point with band energies (6 atoms, 672 k-points, bands at 860 k-points): 6 s on 16 vCPUs (AMD EPYC).", "Together these used 17 vCPU-minutes."]}}